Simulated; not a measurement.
{"formula": "Zr3IrS", "space_group": "Cmcm", "property": "surface energy and work function", "of": {"face": "(0 0 1)", "termination": "half a plane of S, with Zr at 0.68 Å beneath it as cut"}, "method": {"name": "r²SCAN on a slab", "program": "dft", "known_error": "In our r²SCAN tests, work functions were 0.2 eV too low on average and up to 0.7 (37 faces of 16 crystals), and five elements' mean surface energies within 21% of measurement; compounds' are untested."}, "notes": ["The surface stress is rough: in our test on one face of a metal, it went from 0.8 to 1.9 N/m with the mesh and the thickness.", "The cut leaves half of one plane on each side, and a face that ends in a whole plane can have very different values.", "The cut breaks 28.6 Zr–Zr (3.27 to 3.62 Å), 14.3 Zr–S (2.51 to 2.60 Å) and 9.5 Zr–Ir (3.25 Å) bonds per nm², for the two new faces together.", "The slab is bare and stoichiometric. A learned potential (PET-OMat) chose its cut and starting positions, from which r²SCAN relaxed it. A reconstruction may have been missed, and no other thickness was tried.", "The values leave out spin–orbit coupling."], "values": {"surface_energy_J_per_m2": 1.66, "work_function_eV": 3.75, "tensile_surface_stress_averaged_over_directions_N_per_m": 1.6, "outer_atoms_move_out_from_slab_middle_A": {"S": 0.16}}, "structure": {"cell": {"a": 3.52, "b": 11.934, "c": 9.412}, "sites": [["Zr", "4c", 0, 0.0744, 0.25], ["Zr", "8f", 0, 0.3502, 0.0728], ["Ir", "4c", 0, 0.7457, 0.25], ["S", "4a", 0, 0, 0]], "relaxed_in": "r²SCAN", "starting_structure": "a calculated one from the Open Quantum Materials Database", "slab": {"atoms": 40, "thickness_A": 18.8, "surface_cell": {"a": 6.22, "b": 7.04, "gamma": 106.4}}}, "ground_state": {"method": "r²SCAN", "program": "dft", "energy_above_hull_meV_per_atom": 10, "magnetic_order": "none"}, "notes_on_the_results": {"notes": ["Another cut of this face gives 1.74 J/m², as the mean of its two sides."]}, "run_times": {"this_property": ["The learned potential PET-OMat, first guess at the structure, which DFT may not use (10 atoms): 11 s on 4 vCPUs (AMD EPYC).", "The learned potential PET-OMat, screening and relaxations of candidate slabs, 4 runs (at most 112 atoms): from 24 s (1 face) to 2.8 min (13 faces) on 16 vCPUs, summing to 4.5 min.", "r²SCAN relaxation in a fixed cell (40 atoms, 20 k-points, cell with vacuum, 7 steps): 6 s on one H100 GPU.", "r²SCAN relaxation in a fixed cell, 3 runs (cell with vacuum, 7 steps): from 61 s (40 atoms, 36 k-points) to 95 s (60 atoms, 16 k-points) on 16 vCPUs, summing to 4.1 min.", "r²SCAN single point, 6 runs: from 17 s (10 atoms, 1,008 k-points) to 85 s (20 atoms, 144 k-points, cell with vacuum) on 16 vCPUs (Intel Xeon), summing to 5.8 min.", "r²SCAN single point, 2 runs: 52 s (10 atoms, 1,050 k-points) and 1.9 min (20 atoms, 504 k-points) on 4 vCPUs (AMD EPYC 9R45).", "Together these used 4.0 vCPU-hours and 6 s of an H100.", "These runs were for 4 cuts of its faces together."]}}